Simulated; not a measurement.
{"formula": "Sc2S3", "space_group": "R-3", "property": "lattice thermal conductivity", "of": {"temperature_K": 300}, "method": {"name": "the phonons' Boltzmann equation with three-phonon, four-phonon and isotope scattering, and wave-like tunnelling between branches, on forces from r²SCAN", "program": "The DFT code, phono3py 4.13 and FourPhonon 1.3, with our own scripts for the force constants", "known_error": "In our test of r²SCAN near 300 K on 44 crystals that are bonded in three dimensions, it lay typically 13% above single crystals' measured values and 50% above polycrystals', and one in ten was off by a factor of 2."}, "notes": ["The conductivity is a mean over directions, for the perfect lattice as it is at 0 K, whether or not that survives to this temperature.", "The force constants were fitted to the forces in 142 randomly displaced supercells, with Born charges found by perturbation theory with r²SCAN.", "The strongest bonds set the cubic forces' share, which says little of a loosely held atom.", "The carriers' medians are weighted by the heat that each mode carries, and that of the free path needn't be the product of the other two. These medians follow whichever modes still carry the heat, so more scattering can raise them.", "Branches are counted from the lowest at each wavevector.", "The phonons' mesh has 1,089 wavevectors, and a listed mode's share of the heat is that of all its equivalent wavevectors together. The modes nearest Γ also stand for the longer waves that the mesh misses, so their shares, and those of the lowest frequencies, depend on the mesh.", "Tunnelling between branches is in the conductivity, and is left out of the shares of the heat and of the medians.", "An element's sites are numbered in the order in which the structure lists them.", "Wavevectors q are in the reciprocal axes of the conventional cell.", "The remaining notes are on the crystal's structure and ground state.", "The gap in r²SCAN is typically 20 to 30% too narrow, by our tests."], "caution": "The crystal's structure or ground state is in some doubt; see the notes after the results.", "values": {"conductivity_W_per_m_K": 5.8, "conductivity_by_axis_W_per_m_K": {"a": 6.5, "b": 6.5, "c": 4.3}, "isotopically_pure_conductivity_W_per_m_K": 5.8, "conductivity_in_100_nm_grains_W_per_m_K": 3.6, "conductivity_by_axis_within_one_100_nm_grain_W_per_m_K": {"a": 4.1, "b": 4.1, "c": 2.7}, "frequency_below_which_heat_is_carried_in_100_nm_grains_cm-1": {"50%": 83, "90%": 218}, "percent_of_heat_by_the_lowest_three_branches_in_100_nm_grains": 73, "lattice_thermal_diffusivity_mm2_per_s": 3.4, "isochoric_heat_capacity_MJ_per_m3_K": 1.71, "heat_carriers": {"median_free_path_nm": 44, "median_speed_km_per_s": 3.4, "median_lifetime_ps": 11, "percent_of_heat_capacity_that_carries_half_the_heat": 0.82}, "frequency_below_which_heat_is_carried_cm-1": {"50%": 65, "90%": 166}, "percent_of_heat_by_frequency_cm-1": {"0 to 25": 8, "25 to 50": 28, "50 to 75": 24, "75 to 100": 17, "100 to 125": 8, "125 to 150": 3, "150 to 175": 3, "175 to 200": 2, "200 to 225": 2, "225 to 250": 2, "over 250": 4}, "percent_of_heat_by_branch": {"1": 20, "2": 30, "3": 32, "4": 2, "5": 1, "6": 1, "7 to 30": 13}, "modes_that_carry_the_most_heat": [{"branch": 3, "at": "q = (1/11, 0, 0)", "equivalent_wavevectors": 6, "frequency_cm-1": 36, "speed_km_per_s": 6.5, "lifetime_ps": 64, "percent_of_heat": 8.6}, {"branch": 2, "at": "q = (1/11, 0, 0)", "equivalent_wavevectors": 6, "frequency_cm-1": 21, "speed_km_per_s": 3.9, "lifetime_ps": 110, "percent_of_heat": 5.0}, {"branch": 1, "at": "q = (1/11, 0, 1/3)", "equivalent_wavevectors": 6, "frequency_cm-1": 30, "speed_km_per_s": 3.5, "lifetime_ps": 71, "percent_of_heat": 2.7}, {"branch": 3, "at": "q = (0, 0, 1/3)", "equivalent_wavevectors": 2, "frequency_cm-1": 38, "speed_km_per_s": 6.0, "lifetime_ps": 49, "percent_of_heat": 2.4}, {"branch": 2, "at": "q = (0, 1/11, 1/3)", "equivalent_wavevectors": 6, "frequency_cm-1": 30, "speed_km_per_s": 3.5, "lifetime_ps": 59, "percent_of_heat": 2.2}, {"branch": 3, "at": "q = (1/11, 1/11, 0)", "equivalent_wavevectors": 6, "frequency_cm-1": 62, "speed_km_per_s": 6.3, "lifetime_ps": 22, "percent_of_heat": 2.1}, {"branch": 3, "at": "q = (1/11, 0, 1/3)", "equivalent_wavevectors": 6, "frequency_cm-1": 51, "speed_km_per_s": 5.9, "lifetime_ps": 19, "percent_of_heat": 2.0}, {"branch": 1, "at": "q = (1/11, 0, 0)", "equivalent_wavevectors": 6, "frequency_cm-1": 19, "speed_km_per_s": 3.5, "lifetime_ps": 43, "percent_of_heat": 1.7}], "heat_capacity_weighted_anharmonic_linewidth_percent_of_frequency": 1.4, "cubic_forces_at_classical_thermal_displacements_percent_of_harmonic": 18, "four_phonon_percent_of_heat_carrying_phonons_scattering": 4, "tunnelling_percent_of_conductivity": 4}, "structure": {"cell": {"a": 6.425, "c": 18.255}, "sites": [["Sc", "3a", 0, 0, 0], ["Sc", "3b", 0, 0, 0.5], ["Sc", "6c", 0, 0, 0.1816], ["S", "18f", 0.0121, 0.3202, 0.0884]], "relaxed_in": "r²SCAN", "starting_structure": "a calculated one from the Alexandria database"}, "ground_state": {"method": "r²SCAN", "program": "dft", "energy_above_hull_meV_per_atom": 22, "magnetic_order": "none"}, "notes_on_the_results": {"notes": ["The conductivity would be 4% higher without four-phonon scattering, and unchanged in the relaxation-time approximation.", "Our own correction for the longest sound waves, which phono3py's mesh samples poorly, gives 12% of the conductivity.", "The grains' walls are taken to scatter every phonon. The conductivity in grains includes 0.25 W/(m K) of tunnelling, which was calculated again with the walls' scattering added to the modes' widths. The values by axis within one grain include tunnelling.", "Tunnelling isn't calculated again for the mean values without four-phonon scattering and with one isotope of each element, but is held at 0.24 W/(m K).", "By the fitted force constants, the lowest optical mode at Γ is 131 cm⁻¹, with 70% of its kinetic energy on Sc (49% on Sc2 and 22% on Sc3) and 30% on S; and the lowest mode of the waves that double the cell, at q = (0, 0, 3/2), is 69 cm⁻¹, moving the atoms mostly perpendicular to c, with 52% of its kinetic energy on S and 48% on Sc (35% on Sc3 and 13% on Sc2). A mode can be low because its atoms are heavy, so these shares needn't show which atom is held most loosely.", "A separate calculation of its harmonic spectrum, by frozen waves, found no imaginary mode at its own wavevectors.", "The remaining notes are on the crystal's structure and ground state.", "The crystal lies 22 meV per atom above another structure of this formula, one from the Materials Project in space group Fddd."]}, "run_times": {"this_property": ["Drawing of randomly displaced supercells: 2 s on 4 vCPUs (Intel Xeon).", "r²SCAN single point, 114 runs: from 6 s (50 atoms, 6 k-points) to 19 s (50 atoms, 12 k-points) on 16 vCPUs (AMD EPYC), summing to 20 min.", "r²SCAN single point, 32 runs (30 atoms): from 17 s (9 k-points) to 24 s (12 k-points) on 4 vCPUs (AMD EPYC), summing to 11 min.", "r²SCAN DFPT permittivity and Born charges with their ground state (10 atoms, 81 k-points, further k-points of its own for the field's response): 19 s on 16 vCPUs (AMD EPYC).", "phono3py and FourPhonon, phonon Boltzmann transport with three-phonon scattering and randomly sampled four-phonon processes, after a fit of force constants to given forces (10 atoms, 1,089 three-phonon q-points): 4.0 min on 16 vCPUs (AMD EPYC).", "Together these used 7.3 vCPU-hours."]}}